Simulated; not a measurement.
{"formula": "Ba2Pt3In5", "space_group": "Ibam", "property": "electric field gradients and quadrupole couplings", "method": {"name": "r²SCAN", "program": "dft", "known_error": "These runs use's own PAW data, which differ from the ground state's."}, "notes": ["The gradients are for atoms at rest. Vzz is the tensor's principal value of largest size. A coupling is the size of eQVzz/h, for the isotope's tabulated quadrupole moment Q (Stone, IAEA, INDC(NDS)-0833, 2021). A site's number counts its element's sites in the structure's order.", "Spin–orbit coupling is left out, which can move the gradients at and beside Pt and In. In our tests it moved some heavy elements' by next to nothing, and Bi's in Bi₂Se₃ by over half."], "caution": "Some of these results are doubtful; see the notes after them.", "values": {"sites": {"Ba": {"Vzz_1e21_V_per_m2": 3.44, "asymmetry": 0.39, "isotope": "137Ba", "quadrupole_coupling_size_MHz": 19.6, "highest_NQR_line_MHz": 10.1}, "Pt1": {"Vzz_1e21_V_per_m2": 18.4, "asymmetry": 0.11, "Vzz_axis": "along a"}, "Pt2": {"Vzz_1e21_V_per_m2": -5.21, "asymmetry": 0.02, "Vzz_axis": "towards a neighbouring In"}, "In1": {"Vzz_1e21_V_per_m2": -1.23, "asymmetry": 0.32, "isotope": "115In", "quadrupole_coupling_size_MHz": 23.0, "highest_NQR_line_MHz": 3.8}, "In2": {"Vzz_1e21_V_per_m2": -7.17, "asymmetry": 0.93, "isotope": "115In", "quadrupole_coupling_size_MHz": 134, "highest_NQR_line_MHz": 20.7}, "In3": {"Vzz_1e21_V_per_m2": -8.43, "asymmetry": 0.25, "isotope": "115In", "quadrupole_coupling_size_MHz": 157, "highest_NQR_line_MHz": 26.1}}}, "structure": {"cell": {"a": 10.896, "b": 14.095, "c": 6.747}, "sites": [["Ba", "8j", 0.2349, 0.1209, 0], ["Pt", "4a", 0, 0, 0.25], ["Pt", "8j", 0.1322, 0.3841, 0], ["In", "4b", 0.5, 0, 0.25], ["In", "8g", 0, 0.2731, 0.25], ["In", "8j", 0.1213, 0.879, 0]], "relaxed_in": "r²SCAN", "starting_structure": "a calculated one from the Alexandria database"}, "ground_state": {"method": "r²SCAN", "program": "dft", "energy_above_hull_meV_per_atom": 44, "magnetic_order": "none"}, "notes_on_the_results": {"notes": ["By Löwdin's projections in the DFT code, Pt1's d orbitals hold 9.17 electrons, and dxy + dx²−y² − (dxz + dyz)/2 − dz² is −0.03, with z along the axis of Vzz; Pt2's d orbitals hold 9.12 electrons, and dxy + dx²−y² − (dxz + dyz)/2 − dz² is +0.01, with z along the axis of Vzz. These counts move charge from anions to cations, so they compare only between sites with like neighbours, and to about 0.03 electron. A positive imbalance makes Vzz more positive, but uneven p orbitals, which aren't counted, often outweigh it.", "The gradient at Pt1 and Pt2 is what is left of large parts that cancel.", "At Ba, In1, In2 and In3, a coarser mesh of k-points may change the gradient by up to a quarter, or by 0.04 × 10²¹ V/m² where it is small.", "We haven't compared a gradient at Pt1 and Pt2 with measurement, so the known error doesn't cover it.", "Where the asymmetry is near 1, Vzz's sign and axis say little."]}, "run_times": {"this_property": ["r²SCAN single point with electric field gradients (20 atoms, 360 k-points): 3.9 min on 4 vCPUs (Intel Xeon).", "r²SCAN single point with electric field gradients on a coarser k-mesh as a check (20 atoms, 192 k-points): 58 s on 4 vCPUs (Intel Xeon).", "r²SCAN single point (20 atoms, 192 k-points): 37 s on 16 vCPUs (Intel Xeon).", "Together these used 29 vCPU-minutes."]}}